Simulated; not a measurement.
{"formula": "LaCu2Ga2", "space_group": "I4/mmm", "property": "Bader charges", "method": {"name": "r²SCAN, with Bader's analysis of the density", "program": "our DFT code", "known_error": "In our tests on over 100 crystals, our DFT code's and VASP's mean charges of an element differed by 0.01 e in the median, and by about 0.3 e at most, in perchlorates, where our DFT code's match a calculation with all the electrons."}, "notes": ["A Bader charge is not an oxidation state: in a salt it's usually smaller, and in an alloy it also counts how the atoms share the space.", "Our own script averages the atoms' charges, and gives any maximum of the density on a bond between two like atoms of a non-metal or metalloid to those atoms.", "Electrons between the atoms, as in an electride, count as an atom's unless the density has a maximum there."], "caution": "The crystal's structure or ground state is in some doubt; see the notes after the results.", "structure": {"cell": {"a": 4.199, "c": 10.411}, "sites": [["La", "2a", 0, 0, 0], ["Cu", "4e", 0, 0, 0.3801], ["Ga", "4d", 0, 0.5, 0.25]], "relaxed_in": "r²SCAN", "starting_structure": "a calculated one from the Alexandria database"}, "values": {"mean_charges_e": {"La": 1.55, "Cu": -0.62, "Ga": -0.16}, "mean_basin_volumes_Å3": {"La": 21.9, "Cu": 17.2, "Ga": 17.8}}, "ground_state": {"method": "r²SCAN", "program": "our DFT code", "energy_above_hull_meV_per_atom": 49, "magnetic_order": "none"}, "notes_on_the_results": {"notes": ["The remaining notes are on the crystal's structure and ground state.", "Another structure of this formula, one from Alexandria in space group P4/nmm, lies 35 meV per atom below the crystal."]}, "run_times": {"this_property": ["Our DFT code, r²SCAN single point with Bader charges (5 atoms, 972 k-points): 12 s on 4 vCPUs (AMD EPYC)."]}}